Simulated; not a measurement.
{"formula": "LiN3·H2O", "space_group": "P6_3/mcm", "property": "Seebeck coefficient against doping and temperature", "of": {"carriers": "electrons"}, "method": {"name": "Boltzmann equation at a constant relaxation time, on r²SCAN's bands with spin–orbit coupling", "program": "The DFT code and BoltzTraP2 26.3.1", "known_error": "In our only tests with gaps over 1 eV in r²SCAN, on three oxides and TiCoSb, whose gaps reach 2.2 eV, it fell short of all 14 measured coefficients, typically by a third."}, "notes": ["BoltzTraP2 interpolated the bands from 32 k-points that symmetry leaves distinct, and misses further points near the edges by about 3 meV.", "Each mass is that of one parabolic band with as many electrons and the same conductivity or Seebeck coefficient.", "The values without an axis are for grains of all orientations side by side.", "While one sign of carrier conducts, the coefficient depends on how the relaxation time changes with energy, and not on its length. The second set of values has scattering in proportion to the density of states, which in doped crystals missed measurements by more, nearly always falling short, and sometimes had the wrong sign.", "The highest power factor is sought among the dopings of 10¹⁷ to 10²¹ per cm³ that give the coefficient the carriers' own sign, and leave the Fermi level within 0.5 eV of the gap.", "Doping only moves the Fermi level in the static crystal's bands, which is crude at 10²¹ per cm³. Phonon drag and polarons are left out, and whether the crystal can be so doped or so heated isn't calculated.", "The remaining notes are on the crystal's structure and ground state.", "r²SCAN makes azides too stable beside N₂. So an azide can seem stable though the real one would release energy by giving off N₂.", "The gap in r²SCAN is typically 20 to 30% too narrow, by our tests."], "values": {"net_doping_per_cm3": [1e+18, 1e+19, 1e+20, 1e+21], "seebeck_coefficient_microvolt_per_K": {"300 K": [-561, -364, -180, -53], "600 K": [-654, -456, -261, -90], "900 K": [-699, -501, -304, -116]}, "seebeck_coefficient_with_scattering_by_density_of_states_microvolt_per_K": {"300 K": [-487, -294, -129, -24], "600 K": [-592, -394, -204, -43], "900 K": [-643, -445, -250, -67]}, "seebeck_coefficient_by_axis_microvolt_per_K": {"a": {"300 K": [-560, -363, -180, -53], "600 K": [-652, -454, -260, -86], "900 K": [-696, -497, -300, -111]}, "c": {"300 K": [-564, -368, -182, -54], "600 K": [-658, -460, -266, -97], "900 K": [-706, -508, -312, -127]}}, "conductivity_over_relaxation_time_1e18_per_ohm_m_s": {"300 K": [0.025, 0.25, 2.4, 20], "600 K": [0.022, 0.22, 2.2, 18], "900 K": [0.019, 0.19, 1.8, 15]}, "conductivity_over_relaxation_time_by_axis_1e18_per_ohm_m_s": {"a": {"300 K": [0.026, 0.26, 2.5, 21], "600 K": [0.023, 0.23, 2.3, 19], "900 K": [0.019, 0.19, 1.9, 15]}, "c": {"300 K": [0.022, 0.22, 2.1, 18], "600 K": [0.02, 0.2, 1.9, 17], "900 K": [0.017, 0.17, 1.7, 14]}}, "fermi_level_above_the_conduction_band_bottom_eV": {"300 K": [-0.1, -0.04, 0.04, 0.19], "600 K": [-0.26, -0.14, -0.01, 0.17], "900 K": [-0.45, -0.27, -0.09, 0.14]}, "conductivity_mass_in_electron_masses": {"300 K": [1.1, 1.1, 1.2, 1.4], "600 K": [1.3, 1.3, 1.3, 1.6], "900 K": [1.5, 1.5, 1.6, 1.9]}, "seebeck_mass_in_electron_masses": {"300 K": [1.7, 1.7, 1.7, 1.8], "600 K": [1.7, 1.7, 1.7, 1.6], "900 K": [1.6, 1.6, 1.6, 1.4]}, "highest_power_factor_over_relaxation_time_1e10_W_per_m_K2_s": {"300 K": 8.3, "600 K": 19, "900 K": 24}, "doping_at_that_power_factor_per_cm3": {"300 K": 2e+20, "600 K": 4e+20, "900 K": 4e+20}, "seebeck_coefficient_at_that_power_factor_microvolt_per_K": {"300 K": -136, "600 K": -160, "900 K": -180}, "gap_of_these_bands_eV": 4.14}, "structure": {"cell": {"a": 9.173, "c": 5.496}, "sites": [["Li", "2b", 0, 0, 0], ["Li", "4d", "1/3", "2/3", 0], ["O", "6g", 0.1782, 0, 0.25], ["N", "6g", 0.5952, 0, 0.25], ["N", "12j", 0.1475, 0.671, 0.25], ["H", "12j", 0.0987, 0.2908, 0.25]], "relaxed_in": "r²SCAN", "starting_structure": "a measured one from the Crystallography Open Database"}, "ground_state": {"method": "r²SCAN", "program": "dft", "energy_above_hull_meV_per_atom": 230, "magnetic_order": "none"}, "notes_on_the_results": {"notes": ["The bands have a gap of 4.14 eV, against a gap of 4.14 eV without spin–orbit coupling.", "Within 0.3 eV of their bottom, the conduction bands have minima at Γ (one valley) and at Γ (one valley, 0.02 eV higher)."]}, "run_times": {"this_property": ["r²SCAN+SOC single point with band energies, 2 runs (42 atoms, 45 k-points): 29 s (bands at 16 k-points) and 51 s (bands at 40 k-points) on 16 vCPUs (Intel Xeon).", "BoltzTraP2, band interpolation and Boltzmann transport (42 atoms, 20 bands, 32 irreducible k-points): 5 s on 4 vCPUs (Intel Xeon).", "BoltzTraP2, band interpolation and search for valleys (42 atoms, 20 bands, 32 irreducible k-points): 2 s on 4 vCPUs (Intel Xeon).", "Together these used 22 vCPU-minutes."]}}